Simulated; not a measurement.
{"formula": "TmAgP2Se6", "space_group": "P-31c", "property": "dielectric response", "method": {"name": "r²SCAN perturbation theory for the field, and r²SCAN+rVV10 finite displacements for the vibrations, at 0 K", "program": "our DFT code", "known_error": "In our tests against measurements, in r²SCAN, electronic permittivities over 5, in transition metals' compounds, were typically 16% too high (12 crystals), and static ones under 20 in those compounds were 13% off (10, mostly measured at room temperature), but no tested crystal had 4f in the core without being an oxide."}, "notes": ["The indices and the reflectance, at normal incidence, hold well below the gap and above the vibrations, and the polarisability is by Clausius and Mossotti's relation. A single permittivity is a mean over directions, and the single index and the reflectance follow from the mean electronic permittivity. The principal indices are listed lowest first, and the birefringence is their spread.", "Tensors have x along a and y in the plane of a and b, and a Born tensor is that of the atom at its site's listed position, with a row for each direction of the field.", "The listed frequencies are harmonic, at Γ and transverse, with each degenerate set given once. Stability away from Γ wasn't calculated.", "The remaining notes are on the crystal's structure and ground state.", "Tm is calculated as trivalent, with its 4f electrons held in the core, so their moment and levels are left out. Its PAW file is pslibrary's, regenerated with an added f projector that was set by agreement with VASP.", "Tm's empty 4f level may really lie below the conduction band, and narrow the gap.", "r²SCAN+rVV10 puts Cu's and Ag's filled d levels too high, so such a compound's gap is typically 0.6 to 1.1 eV too narrow, and can close."], "values": {"static_permittivity": 11.2, "electronic_permittivity": 6.93, "ionic_permittivity": 4.29, "refractive_index": 2.63, "principal_refractive_indices": [2.311, 2.78, 2.78], "birefringence": 0.469, "reflectance_below_the_gap": 0.202, "electronic_polarisability_Å3_per_formula_unit": 39.7, "static_permittivity_tensor": [[13.8, 0, 0], [0, 13.8, 0], [0, 0, 6.08]], "electronic_permittivity_tensor": [[7.73, 0, 0], [0, 7.73, 0], [0, 0, 5.34]], "born_charges_e": [{"site": "Ag", "mean": 1.34, "tensor": [[1.56, 0, 0], [0, 1.56, 0], [0, 0, 0.91]]}, {"site": "Tm", "mean": 3.18, "tensor": [[3.82, 0, 0], [0, 3.82, 0], [0, 0, 1.88]]}, {"site": "P", "mean": 1.98, "tensor": [[2.73, -0.34, 0], [0.34, 2.73, 0], [0, 0, 0.46]]}, {"site": "Se", "mean": -1.41, "tensor": [[-1.3, -0.14, -0.05], [-0.11, -2.32, 0.25], [-0.05, 0.01, -0.62]]}], "infrared_active_frequencies_cm-1": [22, 31, 69, 76, 95, 117, 126, 137, 157, 169, 203, 309, 435, 445], "permittivity_that_each_adds": [0.05, 1.66, 0.28, 0.12, 0.54, 0.35, 0.01, 0.18, 0.11, 0.48, 0.04, 0.02, 0.43, 0.0], "other_optical_frequencies_cm-1": [22, 23, 34, 40, 71, 82, 97, 100, 101, 117, 125, 137, 149, 154, 161, 172, 205, 219, 221, 309, 436, 445, 471, 474], "highest_polar_longitudinal_frequency_cm-1": 454}, "structure": {"cell": {"a": 6.555, "c": 13.473}, "sites": [["Ag", "2c", "1/3", "2/3", 0.25], ["Tm", "2a", 0, 0, 0.25], ["P", "4f", "1/3", "2/3", 0.6663], ["Se", "12i", 0.02, 0.3423, 0.6177]], "relaxed_in": "r²SCAN+rVV10", "starting_structure": "a calculated one from the Materials Project"}, "ground_state": {"method": "r²SCAN+rVV10", "program": "our DFT code", "energy_above_hull_meV_per_atom": 0, "magnetic_order_without_4f_moments": "none"}, "notes_on_the_results": {"notes": ["Of the 4.29 that the ions add to the mean permittivity, 1.66 comes from the vibration at 31 cm⁻¹ (kinetic energy 80% Ag and 10% Se), 0.54 from that at 95 cm⁻¹ (67% Se and 27% Tm) and 0.48 from that at 169 cm⁻¹ (78% Se and 18% Tm). The polar vibrations' mean frequency, weighted by what each adds and taken over inverse squares, is 48 cm⁻¹. That leaves out those under 31 cm⁻¹, which together add only 0.05.", "The lowest optical vibration's kinetic energy is 42% Ag, 41% Se and 13% Tm, and the highest one's 95% P.", "The structure's symmetry forbids piezoelectricity."]}, "run_times": {"this_property": ["Our DFT code, r²SCAN+rVV10 finite-difference Γ-point phonons with their ground state (20 atoms, 32 k-points): 7.3 min on 16 vCPUs (AMD EPYC).", "Our DFT code, r²SCAN DFPT permittivity and Born charges with their ground state (20 atoms, 32 k-points, 256-point k-mesh for the field's response in a reduced basis): 8.0 min on 16 vCPUs (AMD EPYC).", "Together these used 4.1 vCPU-hours."]}}